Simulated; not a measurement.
{"material": "amorphous Al₂O₃", "defect": "B in place of Al", "method": "These results are calculated by density functional theory, in the hybrid HSE06 unless a key names another functional. The film is modelled by 6 periodic cells, with no surface, which were chosen from 8 for a low energy and a wide gap. First the learned potential PET-MAD-S 1.6 quenched them from the melt at about 60 K/ps, with springs to keep hot anions from pairing. r²SCAN then aged each by keeping whichever of over 100 local disturbances lowered it, and r²SCAN+rVV10 relaxed it to zero stress. Plain r²SCAN then relaxed its atoms once more. Each site is a random Al atom of a cell. The film only relaxes about the defect, and isn't melted or annealed with it, so an impurity that was there during growth may be bonded otherwise. Our plane-wave PAW DFT code relaxed each charge at fixed volume and spin, first in r²SCAN (500 eV) from distorted starts and from the neighbouring charges' structures, and then in HSE06 (450 eV) from the best of those, at the k-point (¼, ¼, ¼), with Γ too for the band edges. Spin–orbit coupling and zero-point motion are left out. Charged cells have Kumagai and Oba's correction, and vertical levels that of Gake et al., both in our own code, with the film's dielectric constants from perturbation theory in r²SCAN, at Γ in one to three of its cells.", "known_error": "In our tests, mostly on vacancies, H and main-group guests in oxides and nitrides, a site's thermodynamic level in HSE06 moved by 0.05 eV in VASP at the same structures (root mean square), by 0.2 in a cell four times as large, and by 0.2 with 60% more starts, which moved a mean of six sites by 0.1. Most hardly moved, and a few by 1 eV or more. Those starts moved HSE06's vertical levels by 0.4 eV, and formation energies in both HSE06 and r²SCAN by 0.2, apart from two sites in Si₃N₄. Where we compared them, HSE06's gaps of such cells lay from about 1.5 eV under measured ones (SiO₂ and AlN) to about 1 over (Nb₂O₅), so whether a level near an edge is in a real film's gap isn't settled.", "check_against_measurements": "In HSE06, eleven vertical levels in amorphous oxides were 0.9 eV from measured absorption, photoemission and detrapping energies (root mean square), which misses our bar of 0.6, though an absorption also has the attraction that these leave out. The error in a change was 1.2 eV, against 2.1 for predicting none. HSE06's thermodynamic levels in two silicate glasses failed against redox potentials in melts: under 80% of pairs were in order, and changes were worse than predicting none. A melt compensates each charge and these cells don't, and the errors follow the defect's charge, by about 1 eV for each unit.", "definitions": "A level is the Fermi level at which two relaxed charges are equal in energy, whatever barrier lies between them. A vertical level keeps the atoms of its first charge, and has no attraction between electron and hole. Each method's edges are its own highest filled and lowest empty levels of the same cell with nothing added. They can be tail states, and they and the film's own traps can lie on the miscoordinated atoms that a fast quench leaves. U is the level at which a charge gains an electron less that at which it loses one. It is given only at sites where every carrier is on or beside the defect, and the spin on the B changes in both steps with no bond between anions made or broken, so its mean needn't be the difference of the mean levels. A carrier counts as spread if under about half of it lies in a sphere of 15 atoms' volume. So small a cell can't hold a shallow, hydrogen-like state. A state with no unpaired electron is spin-restricted. Each method has its own state of each charge, which is the lowest that it found, except that one with a spread carrier has to be 0.7 eV lower to count, and one with a carrier trapped elsewhere 0.5 eV. Charges that weren't tried can be lower, as the film itself can trap further carriers. A bond is any contact within 0.45 Å of the covalent radii's sum that no third atom bridges at over 80°. Formation energies have the Fermi level at the method's own valence edge, and exchange atoms with α-rhombohedral B and fcc Al. They leave out what the glass itself gained, where undoing the defect shows a gain. If the B held all the change, its formal valence would be the charge plus 3. An atom's spin or share is that in its Voronoi cell.", "charges_tried": ["+1", "0", "−1"], "site": "4 of 6", "place_angstrom": [8.71, 2.98, 4.95], "bonds_of_the_Al_that_was_there_in_r2scan": "O at 1.71, O at 1.72, O at 1.79, O at 1.82 Å", "the_host_cells_atoms_by_number_of_bonds_in_r2scan": {"Al": {"4": 21, "5": 19, "6": 4}, "O": {"2": 3, "3": 55, "4": 8}}, "structure_before_relaxing_made_from_the_r2scan_host": {"lattice_angstrom": [[10.424, -0.027, -0.093], [-0.027, 10.313, 0.183], [-0.093, 0.183, 10.787]], "positions_angstrom": {"Al1": [9.85, 7.89, 7.23], "Al2": [8.38, 10.27, 3.46], "Al3": [8.18, 6.14, 5.24], "Al4": [0.93, 5.05, 7.98], "Al5": [5.69, 5.9, 3.45], "Al6": [1.79, 2.8, 6.66], "Al7": [2.08, 7.62, 9.2], "Al8": [0.08, 8.21, 1.06], "Al9": [9.79, 3.28, 1.02], "Al10": [10.12, 2.55, 9.22], "Al11": [8.47, 6.77, 2.45], "Al12": [10.08, 0.54, 0.66], "Al13": [3.24, 4.98, 10.33], "Al14": [7.33, 9.26, 1.21], "Al15": [2.07, 2.69, 1.3], "Al16": [3.7, 8.1, 3.71], "Al17": [0.57, 10.31, 8.27], "Al18": [4.55, 8.71, 7.82], "Al19": [1.11, 3.77, 4.0], "Al20": [7.0, 4.53, 1.14], "Al21": [7.27, 2.22, 7.83], "Al22": [0.56, 6.94, 4.16], "Al23": [3.09, 0.66, 7.78], "Al24": [1.94, 8.87, 6.0], "Al25": [5.42, 0.74, 9.89], "Al26": [2.8, 9.81, 0.2], "Al27": [8.32, 0.25, 6.35], "Al28": [4.83, 7.76, 10.85], "Al29": [5.78, 5.76, 9.36], "Al30": [1.36, 9.85, 2.83], "Al31": [8.49, 5.01, 8.98], "Al32": [4.83, 2.98, 2.82], "Al33": [5.96, 4.3, 5.68], "Al34": [7.58, 2.14, 2.01], "Al35": [8.29, 9.9, 9.42], "Al36": [4.92, 10.07, 2.38], "Al37": [0.58, 5.84, 0.12], "Al38": [6.44, 8.54, 5.09], "Al39": [7.16, 7.53, 7.83], "Al40": [3.32, 6.19, 6.44], "Al41": [2.79, 5.4, 2.52], "Al42": [4.75, 3.17, 8.2], "Al43": [2.83, 1.24, 3.98], "O44": [5.56, 4.17, 3.92], "O45": [1.97, 10.01, 4.57], "O46": [4.52, 1.31, 3.33], "O47": [7.72, 4.46, 5.35], "O48": [6.88, 5.97, 2.14], "O49": [10.33, 3.52, 5.09], "O50": [4.58, 10.24, 8.76], "O51": [5.96, 8.41, 6.79], "O52": [3.22, 9.2, 2.4], "O53": [8.24, 1.85, 3.64], "O54": [3.39, 2.39, 7.51], "O55": [9.81, 0.73, 9.14], "O56": [4.82, 5.53, 5.99], "O57": [9.09, 9.28, 0.43], "O58": [5.7, 8.5, 1.32], "O59": [8.51, 8.28, 8.72], "O60": [3.24, 8.37, 10.4], "O61": [0.69, 3.5, 2.28], "O62": [7.19, 5.14, 10.3], "O63": [3.4, 7.29, 7.88], "O64": [0.7, 7.7, 10.39], "O65": [2.95, 3.34, 10.73], "O66": [8.33, 1.98, 6.3], "O67": [3.35, 9.64, 6.79], "O68": [8.52, 3.22, 8.68], "O69": [0.81, 8.07, 2.81], "O70": [9.85, 5.92, 7.98], "O71": [3.28, 3.71, 2.51], "O72": [7.43, 0.41, 7.87], "O73": [9.67, 6.57, 1.18], "O74": [8.33, 7.39, 6.39], "O75": [7.07, 5.76, 8.03], "O76": [0.75, 3.31, 8.11], "O77": [4.43, 4.73, 8.86], "O78": [4.77, 5.8, 0.14], "O79": [2.07, 4.93, 6.65], "O80": [6.86, 10.19, 10.44], "O81": [9.73, 9.74, 6.96], "O82": [2.08, 0.24, 9.22], "O83": [9.32, 6.28, 3.92], "O84": [8.41, 3.87, 1.92], "O85": [2.13, 5.55, 0.95], "O86": [8.74, 1.76, 0.73], "O87": [8.11, 8.49, 2.66], "O88": [1.13, 9.77, 0.95], "O89": [5.97, 3.09, 6.9], "O90": [7.7, 9.79, 5.05], "O91": [1.84, 5.76, 9.33], "O92": [1.09, 8.53, 7.98], "O93": [2.3, 2.68, 4.87], "O94": [6.9, 0.36, 2.12], "O95": [0.58, 2.12, 0.19], "O96": [2.08, 1.26, 2.37], "O97": [9.89, 4.59, 10.34], "O98": [0.5, 7.74, 5.73], "O99": [5.18, 9.02, 3.98], "O100": [2.96, 7.53, 5.2], "O101": [1.43, 1.04, 6.93], "O102": [5.89, 2.27, 9.2], "O103": [5.72, 7.63, 9.23], "O104": [1.58, 5.5, 3.81], "O105": [10.02, 0.15, 2.51], "O106": [4.37, 0.39, 0.47], "O107": [6.69, 6.85, 4.54], "O108": [6.06, 3.04, 1.57], "O109": [4.11, 6.49, 2.99], "B110": [8.71, 2.98, 4.95]}}, "gap_in_hse06_ev": 5.44, "gap_in_r2scan_ev": 4.34, "levels": [{"charges": "+1/0", "above_valence_edge_in_hse06_ev": 0.4, "below_conduction_edge_in_hse06_ev": 5.04, "above_valence_edge_in_r2scan_ev": -0.32, "notes_on_hse06": ["Here the spin changes on the atoms beside the B, and hardly on the B itself."]}, {"charges": "0/−1", "above_valence_edge_in_hse06_ev": 5.8, "below_conduction_edge_in_hse06_ev": -0.36, "above_valence_edge_in_r2scan_ev": 4.88, "notes_on_hse06": ["Here it lies above the conduction edge, so charge −1 is at best metastable.", "Here a carrier lies mainly on the film's atoms beyond the defect's first neighbours at charge −1, in a trap that the film has anyway or that the defect made."]}], "vertical_levels": [{"from_charge": "+1", "to_charge": "0", "above_valence_edge_in_hse06_ev": 2.5, "below_conduction_edge_in_hse06_ev": 2.94}], "states_in_hse06": [{"charge": "+1", "unpaired_electrons": 1, "carriers": "on or beside the defect", "lowest_of_the_charges_tried_at_fermi_levels": "below 0.40 eV", "formation_energy_in_r2scan_ev": 2.49, "correction_included_in_hse06_ev": 0.12, "bonds_of_the_added_B": "O at 1.39, O at 1.45, O at 1.53, O at 1.55 Å", "atoms_with_most_spin": [{"atom": "O53", "spin": 0.77, "from_the_added_atom_angstrom": 1.6, "bonds": "B at 1.55, Al at 1.85 Å"}, {"atom": "O84", "spin": 0.12, "from_the_added_atom_angstrom": 3.3, "bonds": "Al at 1.76, Al at 1.77, Al at 1.94 Å"}], "other_minima": [{"uncorrected_energy_over_this_in_hse06_ev": -0.37, "unpaired_electrons": 1, "carriers": "some trapped elsewhere in the film"}, {"uncorrected_energy_over_this_in_hse06_ev": -0.09, "unpaired_electrons": 1, "carriers": "some trapped elsewhere in the film"}, {"uncorrected_energy_over_this_in_hse06_ev": 0.15, "unpaired_electrons": 1, "carriers": "some trapped elsewhere in the film"}], "unpaired_electrons_tried_in_either_method": [1], "starts": {"HSE06": 4, "r²SCAN": 10}, "largest_force_ev_per_angstrom": 0.015, "relaxed_positions_of_atoms_that_moved_over_0.15_angstrom": {"Al2": [8.47, 9.85, 3.36], "Al11": [8.47, 6.61, 2.38], "Al19": [0.86, 3.77, 4.02], "Al27": [8.4, 0.38, 6.21], "O49": [9.93, 3.58, 4.96], "O53": [8.06, 2.52, 3.8], "O66": [8.3, 2.14, 6.03], "O72": [7.52, 0.54, 7.74], "O87": [8.1, 8.33, 2.54], "O93": [2.07, 2.7, 4.88], "O94": [7.12, 0.34, 2.21], "B110": [8.61, 3.19, 5.08]}}, {"charge": "0", "unpaired_electrons": 0, "lowest_of_the_charges_tried_at_fermi_levels": "above 0.40 eV", "formation_energy_in_r2scan_ev": 2.17, "bonds_of_the_added_B": "O at 1.34, O at 1.39, O at 1.42 Å", "unpaired_electrons_tried_in_either_method": [0], "starts": {"HSE06": 1, "r²SCAN": 11}, "largest_force_ev_per_angstrom": 0.028, "relaxed_positions_of_atoms_that_moved_over_0.15_angstrom": {"Al19": [0.9, 3.72, 3.95], "O47": [7.68, 4.59, 5.53], "O49": [9.92, 3.27, 4.73], "O66": [8.41, 1.98, 6.02], "O72": [7.51, 0.52, 7.79], "O93": [2.1, 2.7, 4.88], "B110": [8.85, 2.47, 4.8]}}, {"charge": "−1", "unpaired_electrons": 1, "carriers": "some trapped elsewhere in the film", "formation_energy_in_r2scan_ev": 7.06, "correction_included_in_hse06_ev": 0.31, "bonds_of_the_added_B": "O at 1.33, O at 1.39, O at 1.42 Å", "atoms_with_most_spin": [{"atom": "Al43", "spin": 0.44, "from_the_added_atom_angstrom": 4.7, "bonds": "O at 1.86, O at 1.89, O at 1.90, O at 1.95 Å"}], "unpaired_electrons_tried_in_either_method": [1], "starts": {"HSE06": 2, "r²SCAN": 12}, "largest_force_ev_per_angstrom": 0.04, "relaxed_positions_of_atoms_that_moved_over_0.15_angstrom": {"Al19": [0.81, 3.75, 3.95], "Al43": [2.89, 1.3, 4.16], "O46": [4.56, 1.28, 3.14], "O47": [7.62, 4.6, 5.57], "O49": [9.77, 3.38, 4.65], "O66": [8.4, 1.98, 6.0], "O72": [7.53, 0.52, 7.78], "O93": [1.92, 2.75, 4.91], "O104": [1.44, 5.46, 3.84], "B110": [8.78, 2.5, 4.76]}}]}